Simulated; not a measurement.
{"formula": "SrRu2BP", "space_group": "I4mm", "property": "Bader charges", "method": {"name": "r²SCAN, with Bader's analysis of the density", "program": "our DFT code", "known_error": "In our tests on over 100 crystals, our DFT code's and VASP's mean charges of an element differed by 0.01 e in the median, and by about 0.3 e at most, in perchlorates, where our DFT code's match a calculation with all the electrons."}, "notes": ["A Bader charge is not an oxidation state: in a salt it's usually smaller, and in an alloy it also counts how the atoms share the space.", "Our own script averages the atoms' charges, and gives any maximum of the density on a bond between two like atoms of a non-metal or metalloid to those atoms.", "Electrons between the atoms, as in an electride, count as an atom's unless the density has a maximum there."], "structure": {"cell": {"a": 4.021, "c": 10.746}, "sites": [["Sr", "2a", 0, 0, 0], ["Ru", "4b", 0, 0.5, 0.2416], ["B", "2a", 0, 0, 0.6781], ["P", "2a", 0, 0, 0.3416]], "relaxed_in": "r²SCAN", "starting_structure": "a calculated one from the Open Quantum Materials Database"}, "values": {"mean_charges_e": {"Sr": 1.43, "Ru": -0.28, "B": -0.33, "P": -0.54}, "mean_basin_volumes_Å3": {"Sr": 18.7, "Ru": 18.0, "B": 12.2, "P": 19.9}}, "ground_state": {"method": "r²SCAN", "program": "our DFT code", "energy_above_hull_meV_per_atom": 0, "magnetic_order": "none"}, "run_times": {"this_property": ["Our DFT code, r²SCAN single point with Bader charges (5 atoms, 972 k-points): 11 s on 4 vCPUs (AMD EPYC)."]}}